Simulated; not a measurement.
{"formula": "GdPdGe", "space_group": "Pmmn", "property": "electric field gradients and quadrupole couplings", "method": {"name": "r²SCAN", "program": "our DFT code", "known_error": "In our tests on 74 crystals, none a known magnet or with a U, 83 quadrupole couplings lay typically 10% from the measured ones, but small ones can be far off, and in four salts with nearly degenerate d orbitals Fe's Mössbauer splittings were mostly 1.6 to 3 times too large."}, "notes": ["The gradients are for atoms at rest. Vzz is the tensor's principal value of largest size. A coupling is the size of eQVzz/h, for the isotope's tabulated quadrupole moment Q (Stone, IAEA, INDC(NDS)-0833, 2021). A site's number counts its element's sites in the structure's order.", "Spin–orbit coupling is left out, which can move the gradients at and beside Gd. In our tests it moved some heavy elements' by next to nothing, and Bi's in Bi₂Se₃ by over half.", "The gradient at Gd1, Gd2 and Gd3 is less sure than the known error says: in our tests on three metals, Gd's was 0.4 to 1.6 times the measured one.", "The gradients are those of the magnetic state, whose order, uneven filling of the orbitals or slight distortion can give a site a gradient or an asymmetry that the structure's symmetry forbids. Where it makes a site's atoms differ, the largest is given. An NQR line leaves out the hyperfine field of that order, which would split it.", "The remaining notes are on the crystal's structure and ground state.", "r²SCAN can choose the wrong magnetic order in a metal."], "caution": "Some of these results are doubtful; see the notes after them.", "values": {"sites": {"Gd1": {"Vzz_1e21_V_per_m2": 2.2, "asymmetry": 0.78, "Vzz_axis": "along a", "isotope": "155Gd", "quadrupole_coupling_size_MHz": 67.5, "highest_NQR_line_MHz": 37.0}, "Gd2": {"Vzz_1e21_V_per_m2": 3.22, "asymmetry": 0.55, "Vzz_axis": "along c", "isotope": "155Gd", "quadrupole_coupling_size_MHz": 98.9, "highest_NQR_line_MHz": 51.9}, "Gd3": {"Vzz_1e21_V_per_m2": 3.62, "asymmetry": 0.12, "Vzz_axis": "towards a neighbouring Ge", "isotope": "155Gd", "quadrupole_coupling_size_MHz": 111, "highest_NQR_line_MHz": 55.7}, "Pd1": {"Vzz_1e21_V_per_m2": 16.4, "asymmetry": 0.13, "isotope": "105Pd", "quadrupole_coupling_size_MHz": 262, "highest_NQR_line_MHz": 78.2}, "Pd2": {"Vzz_1e21_V_per_m2": 6.71, "asymmetry": 0.33, "isotope": "105Pd", "quadrupole_coupling_size_MHz": 107, "highest_NQR_line_MHz": 31.5}, "Ge1": {"Vzz_1e21_V_per_m2": 5.96, "asymmetry": 0.13, "isotope": "73Ge", "quadrupole_coupling_size_MHz": 28.3, "highest_NQR_line_MHz": 4.7}, "Ge2": {"Vzz_1e21_V_per_m2": 10.1, "asymmetry": 0.2, "isotope": "73Ge", "quadrupole_coupling_size_MHz": 48.0, "highest_NQR_line_MHz": 7.98}}}, "structure": {"origin_choice": 2, "cell": {"a": 4.422, "b": 14.172, "c": 7.597}, "sites": [["Gd", "2a", 0.25, 0.25, 0.2029], ["Gd", "2b", 0.25, 0.75, 0.2105], ["Gd", "4e", 0.25, 0.0019, 0.2852], ["Pd", "4e", 0.25, 0.1411, 0.5759], ["Pd", "4e", 0.25, 0.5961, 0.9181], ["Ge", "4e", 0.25, 0.1058, 0.9079], ["Ge", "4e", 0.25, 0.6542, 0.5902]], "relaxed_in": "r²SCAN", "starting_structure": "a calculated one from the Open Quantum Materials Database"}, "ground_state": {"method": "r²SCAN", "program": "our DFT code", "energy_above_hull_meV_per_atom": 0, "magnetic_order": "antiferromagnetic", "kind_of_order_is_decided_in_this_method": false}, "notes_on_the_results": {"notes": ["The gradient at Pd1 and Pd2 is what is left of large parts that cancel. In our repeats of gradients over 0.3 × 10²¹ V/m² that passed our other checks, our DFT code's and VASP's sizes differed by over a quarter at 3 of 36 sites of Pd and 12 of 55 of Pt.", "At Pd1, Pd2, Ge1 and Ge2, a coarser mesh of k-points may change the gradient by up to a quarter, or by 0.04 × 10²¹ V/m² where it is small.", "The remaining notes are on the crystal's structure and ground state.", "The magnetic order is undecided, since the lowest states are too close to rank with confidence."]}, "run_times": {"this_property": ["Our DFT code, r²SCAN single point with electric field gradients, 2 runs (24 atoms, spin-polarised): 4.1 min (210 k-points) and 11 min (396 k-points) on 16 vCPUs (AMD EPYC)."]}}